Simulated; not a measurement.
{"step": "SiH2Cl* → SiHCl* + H*", "face": "tetragonal MoSi₂(112)", "about": "Part of a network of reactions for the thermal atomic layer deposition of MoSi2 on itself. The slab was cut from the crystal at rev-vdW-DF2's lattice (a = 3.215, c = 7.867 Å), and is 8.3 Å thick, with its lowest 57% of atoms held and Si outermost. In rev-vdW-DF2 it had the lowest surface energy of 19 endings of 9 low-index faces that aren't polar, each in its smallest cell, at chemical potentials midway between those of the film's equilibria with its two neighbouring solids. In rev-vdW-DF2's tests of this slab with Cl, CO and an adatom, a finer k-mesh than the energies' moved an energy of adsorption by up to 0.02 eV (1.8%), a wider cell (where the site was the same) by 0.03 eV (2.3%), and more held layers by 0.09 eV (7.4%), where the percentages are of those energies' mean size. Its outer atoms shift off their symmetric places, in patterns that lie within 0.02 eV a cell of one another. The film is taken to be this form of the crystal, though it may grow in another, or be amorphous.", "method": "Plane-wave PAW DFT in our DFT code. rev-vdW-DF2 made the structures and vibrations, from starts that learned potentials proposed, and r²SCAN+rVV10, optB88-vdW and RPBE are single points on those structures. optB88-vdW is close kin to rev-vdW-DF2, so their agreement shows little, and RPBE has no dispersion, so it binds large fragments too weakly. A star marks what is adsorbed. Each fragment is alone in its cell on a clean face, where a film that grows is crowded and rough. Energies are electronic, with no zero-point energy unless they say so. The slab is Mo24Si60, with its lowest 48 atoms held, in a cell of 1.24 nm² by 25 Å, with a dipole correction. Its k-mesh is 2×2 shifted for structures and 3×3 for energies, which are extrapolated from a Gaussian smearing of 0.2 eV. Each energy had a search for lower electronic states. rev-vdW-DF2's also tested for a magnet, and the other methods have spin only where it found one. Wavenumbers are with the slab held still, so by the reduced mass the stretch of a bond to one of its atoms is too low, by up to about half where that atom is much the lighter. Reactants and products are each at their lowest found, and apart, from runs that aren't among those timed here. Atoms count as bonded within 1.22 times the sum of their covalent radii plus 0.1 Å, and hollows of different stacking aren't told apart.", "search": "The learned potential PET-MAD began 18 scans and 40 guesses with the bonds half made, and refined the lowest, which it also tried at 24 other places. Another learned potential climbed from 32 copies of the lowest tops. A second search began from a low pose of SiH2Cl* that DFT had relaxed, and DFT also tried pulling that apart. DFT tried 3 of the lowest paths, and a lower one may exist. Moves between sites and conformers are taken to be faster than the step. One calculator jumped between all these structures, which is the likely cause of any warning on its trajectory's energy.", "known_errors": ["Against 15 barriers of small molecules on Ru, Rh, Ir and NiAl, derived from measurements (three are those of functionals that match molecular beams, one of them RPBE), the mean absolute error was 0.41 eV (46% of the mean size) in rev-vdW-DF2, 0.50 (55%) in r²SCAN+rVV10, 0.35 (39%) in optB88-vdW and 0.16 (18%) in RPBE. On average rev-vdW-DF2 put the 7 from the gas 0.56 eV (77%) too low, the 5 splittings on the surface 0.29 eV (31%) too low and the 3 recombinations 0.28 eV (22%) too high. In rev-vdW-DF2, 29 differences between them of over 0.2 eV (0.87 on average) were 58% off, and 86% had the right sign. So rev-vdW-DF2 missed our pass mark (0.2 eV and 25%, with differences under 50% off and 85% right in sign). RPBE met it. Trends between faces are barely tested. No measured case had a halogen, a precursor or a large ligand, or was on Mo or a silicide.", "A random 162 steps were searched again on PET-MAD alone, about three times as hard and from another seed. In rev-vdW-DF2 its top was over 0.1 eV lower (about 14% of a typical barrier) in 24, and that much higher in 11. Only 10 of the lower ones were converged saddles that lead to the products, and those were at most 0.5 eV lower.", "As a test of the program alone, VASP made r²SCAN+rVV10 single points on the same structures for 1099 steps of smaller fragments without spin. Its barriers differed from our DFT code's by a mean 0.004 eV (0.6% of their mean size), and by at most 0.03."], "outcome": "On the lowest proposed path DFT found no saddle, and its start relaxed straight to the products. The top is no stationary point: DFT relaxed it with its reacting coordinates held where PET-MAD's path was highest, and with springs on any other bond within the adsorbate that was about to part.", "top_above_the_reactants_eV": {"r²SCAN+rVV10": 0.35, "optB88-vdW": 0.5, "RPBE": 0.6}, "reaction_energy_eV": {"rev-vdW-DF2": -0.34, "r²SCAN+rVV10": -0.44, "optB88-vdW": -0.26, "RPBE": -0.21, "range": "0.23 eV, 74% of their mean size (0.18 eV without RPBE)", "signs": "agree"}, "rates": {"about": "By transition-state theory, at kT/h over the highest in free energy of the top and the two sides, with no tunnelling, diffusion or count of equivalent paths. Where two fragments meet, a constant is per site, and is to be multiplied by both coverages. The adsorbate's atoms vibrate harmonically on a rigid slab, with imaginary modes and those under 50 cm⁻¹ raised to that, which understates the entropy of what is loosely bound.", "°C": [200, 300, 400], "forward": {"rev-vdW-DF2_zero_point_change_to_the_top_eV": -0.02, "rev-vdW-DF2_prefactor_over_the_top_at_300_°C_per_s": "6.7e+11", "log10_rate_constant_per_s": {"rev-vdW-DF2": [7.8, 8.5, 9.0], "r²SCAN+rVV10": [8.2, 8.9, 9.3], "optB88-vdW": [6.6, 7.5, 8.2], "RPBE": [5.6, 6.7, 7.5], "range": [2.6, 2.2, 1.8], "range_without_RPBE": [1.6, 1.4, 1.1]}}, "backward": {"rev-vdW-DF2_zero_point_change_to_the_top_eV": 0.0, "rev-vdW-DF2_prefactor_over_the_top_at_300_°C_per_s": "3.0e+12", "log10_rate_constant_per_s": {"rev-vdW-DF2": [4.6, 6.0, 6.9], "r²SCAN+rVV10": [4.0, 5.5, 6.5], "optB88-vdW": [4.3, 5.7, 6.7], "RPBE": [3.9, 5.4, 6.4], "range": [0.7, 0.6, 0.5], "range_without_RPBE": [0.6, 0.5, 0.4]}}}, "in_rev-vdW-DF2": {"apart": {"SiH2Cl*": "Si to 1 Si", "H*": "H to 1 Si", "SiHCl*": "Si to 1 Mo and 1 Si"}, "along_the_path": {"top": {"eV_against_the_top_on_the_structures_mesh": 0.0, "parting_Si1–H2_Å": 1.52, "bonded": "Si to 1 Mo and 1 Si; H to 1 Si"}, "after": {"eV_against_the_top_on_the_structures_mesh": -0.84, "parting_Si1–H2_Å": 2.89, "bonded": "Si to 1 Mo and 1 Si; H to 1 Si"}}, "at_the_top": {"bonds_to_the_slab_Å": {"Si1–Si(s)": [2.45], "Si1–Mo(s)": [2.53], "H2–Si(s)": [1.81]}, "own_bonds_Å": {"Si1–H2": 1.52, "Si1–H3": 1.5, "Si1–Cl4": 2.1}, "bader_charge_e": -0.34, "bader_charges_e": {"Si1": 1.74, "H2": -0.73, "H3": -0.61, "Cl4": -0.74}, "work_function_eV": {"clean": 4.58, "with_it": 4.66}, "d_band_centre_of_the_bonded_atoms_when_clean_eV": -0.28, "largest_move_of_a_slab_atom_Å": 0.24, "wavenumbers_cm-1": "50i 57 115 149 238 331 487 647 730 1031 1918 2088", "structure_Å": "Si1 0.00 0.00 1.43; H2 -0.80 -1.28 1.65; H3 1.12 -0.37 2.35; Cl4 -1.24 1.25 2.57; Mo(s) 0.30 0.29 -1.07; Si(s) -1.05 -1.60 -0.10"}}, "notes": ["Another path has a saddle in rev-vdW-DF2, at +0.18 eV from this top."], "run_times": ["a search for a fragment's poses with the learned potential PET-MAD (88 atoms): 205 s on 16 vCPUs (AMD EPYC).", "a search for a step's saddles with the learned potential PET-MAD, 2 runs (88 atoms): 1,566 to 1,576 s each on 16 vCPUs (AMD EPYC, Intel Xeon).", "rev-vdW-DF2 search for a saddle and its ends in our DFT code, with the learned potential PET-MAD choosing the steps, 4 runs (88 atoms): 297 to 1,715 s each on 16 vCPUs (AMD EPYC, Intel Xeon).", "rev-vdW-DF2 relaxation of a slab in our DFT code (84 atoms): 23 s on 16 vCPUs (AMD EPYC).", "rev-vdW-DF2 single point on a slab in our DFT code, with a search for lower electronic states, 3 runs (84 to 88 atoms): 16 to 258 s each on 16 vCPUs (AMD EPYC).", "r²SCAN+rVV10 single point on a slab in our DFT code, with a search for lower electronic states, 2 runs (84 to 88 atoms): 92 to 141 s each on 16 vCPUs (AMD EPYC).", "optB88-vdW single point on a slab in our DFT code, with a search for lower electronic states, 2 runs (84 to 88 atoms): 29 to 59 s each on 16 vCPUs (AMD EPYC).", "RPBE single point on a slab in our DFT code, with a search for lower electronic states, 2 runs (84 to 88 atoms): 41 to 58 s each on 16 vCPUs (AMD EPYC).", "searches for saddles and their ends with a learned potential, and not DFT (88 atoms): 21 s on one shared H100.", "rev-vdW-DF2 force constants of an adsorbate by finite differences in our DFT code (88 atoms): 327 s on 16 vCPUs (AMD EPYC)."]}